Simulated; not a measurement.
{"formula": "Fe8Co2Rh", "space_group": "C2/m", "property": "plasma frequency and Fermi velocity", "method": {"name": "r²SCAN", "program": "The DFT code and BoltzTraP2 26.3.1", "known_error": "In our tests on 28 metals, its plasma frequencies missed the measured ones by 13% in the median and were mostly too high, most of all in the magnets Fe and FeSn, at 1.7 and 2.6 times the measured."}, "notes": ["BoltzTraP2 interpolated the bands from 1326 irreducible k-points. The sums over the Fermi surface are at 300 K, without spin–orbit coupling. The plasma frequency is Drude's, unscreened. All electrons are taken to have one mean free path λ, which isn't calculated. Correlations that make electrons heavier are left out.", "These are the figures of the magnetic order that is given, and can change much with that order.", "The remaining notes are on the crystal's structure and ground state.", "r²SCAN puts the magnetic metals Cr, Fe and Co too low in energy beside many of their compounds, so one that has been made can seem unstable, most of all where that element is among its competing phases.", "r²SCAN can give a metal moments that are too large, or that the real one lacks, and can choose the wrong order."], "caution": "The crystal's structure or ground state is in some doubt; see the notes after the results.", "values": {"plasma_frequency_eV": 5.32, "rms_fermi_velocity_1e5_m_per_s": 6.17, "resistivity_times_mean_free_path_1e-16_ohm_m2": 13.3, "lowest_plasma_frequency_eV": 5.01, "highest_plasma_frequency_eV": 5.57, "resistivity_times_mean_free_path_along_best_axis_1e-16_ohm_m2": 13.0, "resistivity_times_mean_free_path_along_worst_axis_1e-16_ohm_m2": 13.8, "spin_polarisation_of_current_percent": 69}, "structure": {"cell": {"a": 14.678, "b": 2.871, "c": 6.438, "beta": 105.36}, "sites": [["Fe", "4i", 0.0937, 0, 0.4561], ["Fe", "4i", 0.1834, 0, 0.903], ["Fe", "4i", 0.3586, 0, 0.8143], ["Fe", "4i", 0.4537, 0, 0.28], ["Co", "4i", 0.2726, 0, 0.3657], ["Rh", "2a", 0, 0, 0]], "relaxed_in": "r²SCAN", "starting_structure": "a calculated one from the Alexandria database"}, "ground_state": {"method": "r²SCAN", "program": "dft", "energy_above_hull_meV_per_atom": 24, "magnetic_order": "ferromagnetic"}, "notes_on_the_results": {"notes": ["The plasma frequency is 5.57 eV at 18° from a, 5.35 at 18° from the normal to the ab plane and 5.01 along b, with a root mean square of 5.32.", "The resistivity times λ is 13.0 × 10⁻¹⁶ Ω m² at 19° from [10−1], 13.3 along b and 13.8 at 24° from [101], with a harmonic mean of 13.3.", "The mean plasma frequency is 4.89 eV for the majority spin and 2.09 eV for the minority spin, which add in squares. In these sums the two spins have 0.12 and 0.22 states per eV and atom, with root-mean-square velocities of 9.47 and 3.03 × 10⁵ m/s. With one relaxation time, the current's spin polarisation is 69%, in favour of the majority spin.", "The remaining notes are on the crystal's structure and ground state.", "The ground state leaves out spin–orbit coupling, which is strong on Rh, and can change or remove the moments, and with them the order and any gap."]}, "run_times": {"this_property": ["r²SCAN single point with band energies, 9 runs (11 atoms, 756 k-points, spin-polarised): from 31 s (bands at 176 k-points) to 47 s (bands at 229 k-points) on 16 vCPUs (AMD EPYC), summing to 5.8 min.", "BoltzTraP2, band interpolation and Boltzmann transport, 3 runs (11 atoms): from 29 s (17 bands, 176 irreducible k-points) to 34 s (18 bands, 1,326 irreducible k-points) on 4 vCPUs (Intel Xeon), summing to 95 s.", "Together these used 99 vCPU-minutes."]}}